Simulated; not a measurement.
{"formula": "Ca2P2Se6", "space_group": "P2_1/c", "property": "Seebeck coefficient against doping and temperature", "of": {"carriers": "electrons"}, "method": {"name": "Boltzmann equation at a constant relaxation time, on HSE06's bands with spin–orbit coupling, as our own script fitted them to its levels and r²SCAN's", "program": "The DFT code and BoltzTraP2 26.3.1", "known_error": "In our only tests with gaps over 1 eV in r²SCAN, on three oxides and TiCoSb, whose gaps reach 2.2 eV, it fell short of all 14 measured coefficients, typically by a third. Our checks add no k-points between the lines that a note describes, so a value can occasionally be off by several times what they show, above all where many bands cross near an edge, as in a supercell."}, "notes": ["Each mass is that of one parabolic band with as many electrons and the same conductivity or Seebeck coefficient.", "The values without an axis are for grains of all orientations side by side. In so low a symmetry the axes are the conductivity's principal ones, which are found anew at each doping and temperature.", "While one sign of carrier conducts, the coefficient depends on how the relaxation time changes with energy, and not on its length. The second set of values has scattering in proportion to the density of states, which in doped crystals missed measurements by more, nearly always falling short, and sometimes had the wrong sign.", "The highest power factor is sought among the dopings of 10¹⁷ to 10²¹ per cm³ that give the coefficient the carriers' own sign, and leave the Fermi level within 0.5 eV of the gap.", "Doping only moves the Fermi level in the static crystal's bands, which is crude at 10²¹ per cm³. Phonon drag and polarons are left out, and whether the crystal can be so doped or so heated isn't calculated.", "The remaining notes are on the crystal's structure and ground state.", "The gap in r²SCAN is typically 20 to 30% too narrow, by our tests."], "caution": "The crystal's structure or ground state is in some doubt; see the notes after the results.", "structure": {"cell": {"a": 6.897, "b": 7.575, "c": 11.697, "beta": 124.04}, "sites": [["Ca", "4e", 0.2145, 0.1154, 0.2529], ["P", "4e", 0.1289, 0.6064, 0.0636], ["Se", "4e", 0.0947, 0.1898, 0.9352], ["Se", "4e", 0.2737, 0.7011, 0.9493], ["Se", "4e", 0.3877, 0.0127, 0.7631]], "relaxed_in": "r²SCAN", "starting_structure": "a measured one from the Crystallography Open Database"}, "values": {"net_doping_per_cm3": [1e+18, 1e+19, 1e+20, 1e+21], "seebeck_coefficient_microvolt_per_K": {"300 K": [-618, -421, -231, -86], "600 K": [-712, -513, -317, -133], "900 K": [-752, -554, -356, -162]}, "seebeck_coefficient_with_scattering_by_density_of_states_microvolt_per_K": {"300 K": [-559, -361, -169, -43], "600 K": [-650, -451, -256, -87], "900 K": [-703, -505, -308, -124]}, "seebeck_coefficient_by_axis_microvolt_per_K": {"best conducting": {"300 K": [-606, -408, -219, -84], "600 K": [-703, -505, -309, -129], "900 K": [-746, -547, -350, -156]}, "second": {"300 K": [-637, -440, -246, -69], "600 K": [-709, -511, -313, -121], "900 K": [-747, -549, -351, -157]}, "third": {"300 K": [-653, -456, -269, -114], "600 K": [-750, -552, -355, -159], "900 K": [-780, -582, -383, -182]}}, "conductivity_over_relaxation_time_1e18_per_ohm_m_s": {"300 K": [0.019, 0.19, 1.8, 16], "600 K": [0.016, 0.16, 1.6, 14], "900 K": [0.013, 0.13, 1.3, 11]}, "conductivity_over_relaxation_time_by_axis_1e18_per_ohm_m_s": {"best conducting": {"300 K": [0.038, 0.38, 3.6, 29], "600 K": [0.029, 0.29, 2.8, 24], "900 K": [0.023, 0.23, 2.3, 20]}, "second": {"300 K": [0.013, 0.13, 1.3, 11], "600 K": [0.011, 0.11, 1.1, 9.1], "900 K": [0.009, 0.09, 0.89, 7.5]}, "third": {"300 K": [0.0062, 0.062, 0.64, 8.3], "600 K": [0.0072, 0.073, 0.73, 7.7], "900 K": [0.007, 0.07, 0.7, 6.8]}}, "fermi_level_above_the_conduction_band_bottom_eV": {"300 K": [-0.12, -0.06, 0.01, 0.12], "600 K": [-0.3, -0.18, -0.06, 0.09], "900 K": [-0.51, -0.33, -0.15, 0.05]}, "conductivity_mass_in_electron_masses": {"300 K": [1.5, 1.5, 1.5, 1.8], "600 K": [1.8, 1.8, 1.8, 2.1], "900 K": [2.2, 2.2, 2.2, 2.5]}, "seebeck_mass_in_electron_masses": {"300 K": [2.6, 2.6, 2.7, 3.0], "600 K": [2.7, 2.7, 2.7, 2.6], "900 K": [2.5, 2.5, 2.5, 2.3]}, "highest_power_factor_over_relaxation_time_1e10_W_per_m_K2_s": {"300 K": 13, "600 K": 26, "900 K": 30}, "doping_at_that_power_factor_per_cm3": {"300 K": 5e+20, "600 K": 6e+20, "900 K": 8e+20}, "seebeck_coefficient_at_that_power_factor_microvolt_per_K": {"300 K": -120, "600 K": -171, "900 K": -184}, "gap_of_these_bands_eV": 3.16}, "ground_state": {"method": "r²SCAN", "program": "dft", "energy_above_hull_meV_per_atom": 0, "magnetic_order": "none"}, "notes_on_the_results": {"notes": ["The bands are r²SCAN's, corrected by a fit to HSE06's own levels at 35 k-points. Near the edges the fit misses a point that is left out of it by about 4 meV, on average.", "The bands have a gap of 3.16 eV, against a gap of 2.59 eV in r²SCAN with spin–orbit coupling.", "Within 0.3 eV of their bottom, the conduction bands have minima at the zone-boundary point k = (0.5, 0, 0) (one valley), at the zone-boundary point k = (0.5, 0.5, 0) (one valley, 0.07 eV higher) and at the zone-boundary point k = (0, 0, 0.5) (one valley, 0.24 eV higher). Here k is in the reciprocal axes of the conventional cell. Valleys with a barrier of under 15 meV between them count as one. Where two bands cross, the interpolation can make the crossing look like a valley.", "The sums count the calculated bands' states within 1.2 eV of the band edges, with BoltzTraP2's limit on the Fermi function's argument (fd._FD_XMAX) set to 60. For the second set, our script finds the mean squared velocity at each energy in bins of 0.005 meV, on up to eight randomly shifted k-meshes.", "BoltzTraP2 interpolated the bands from 459 k-points that symmetry leaves distinct, and misses further points near the edges by about 1 meV. The crystal's lattice planes lie up to 9.7 Å apart, so each k-point near a band edge was put on a line of 12 across the zone, at right angles to those planes. As a check, the sums were repeated with lines of half as many, and with a Fourier series that is smoother from one line to the next, each time with other random shifts. That changes the given tables of Seebeck coefficients and conductivities by 4% or less, with a coefficient's size taken as at least 86 μV/K and at most 500.", "The remaining notes are on the crystal's structure and ground state.", "Learned potentials relaxed some other structures of this formula and put them higher, and DFT didn't calculate them, so one may still be lower."]}, "run_times": {"this_property": ["r²SCAN+SOC single point with band energies, 8 runs (20 atoms, 24 k-points): from 19 s (bands at 5 k-points) to 89 s (bands at 50 k-points) on 16 vCPUs (AMD EPYC), summing to 7.3 min.", "Gaussian-process model of a hybrid's correction to the bands, 3 runs: 1 to 2 s each on 4 vCPUs (AMD EPYC), summing to 5 s.", "HSE06+SOC single point with band energies, 5 runs (20 atoms, 8 k-points, bands at 6 k-points, light settings): 1.7 to 2.3 min each on 32 vCPUs (AMD EPYC), summing to 9.5 min.", "r²SCAN+SOC single point with band energies, 5 runs (20 atoms, 24 k-points): from 69 s to 1.9 min (both of those: bands at 52 k-points) on 16 vCPUs (Intel Xeon), summing to 8.2 min.", "BoltzTraP2, band interpolation and Boltzmann transport, 3 runs (20 atoms, 21 bands): from 10 s to 14 s (both of those: 459 irreducible k-points) on 4 vCPUs (AMD EPYC), summing to 35 s.", "BoltzTraP2, band interpolation and search for valleys (20 atoms, 21 bands, 206 irreducible k-points): 2 s on 4 vCPUs (AMD EPYC).", "Together these used 9.3 vCPU-hours."]}}